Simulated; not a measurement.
{"formula": "VO(HPO4)·4H2O", "space_group": "P-1", "property": "electric field gradients and quadrupole couplings", "method": {"name": "r²SCAN+U+rVV10 (U = 1 eV on V)", "program": "dft", "known_error": "In our tests on 74 crystals, none a known magnet or with a U, 83 quadrupole couplings lay typically 10% from the measured ones, but small ones can be far off, and in four salts with nearly degenerate d orbitals Fe's Mössbauer splittings were mostly 1.6 to 3 times too large."}, "notes": ["The gradients are for atoms at rest. Vzz is the tensor's principal value of largest size. A coupling is the size of eQVzz/h, for the isotope's tabulated quadrupole moment Q (Stone, IAEA, INDC(NDS)-0833, 2021). A site's number counts its element's sites in the structure's order.", "The gradients are those of the magnetic state, whose order, uneven filling of the orbitals or slight distortion can give a site a gradient or an asymmetry that the structure's symmetry forbids. Where it makes a site's atoms differ, the largest is given. An NQR line leaves out the hyperfine field of that order, which would split it.", "Our tests had no ²H. Where water or a CH₃, NH₃ or NH₄ group turns, a measured coupling is an average, and can be far smaller.", "The remaining notes are on the crystal's structure and ground state.", "r²SCAN+U+rVV10 can choose the wrong magnetic order, or give one to a crystal that really has none.", "A U can give moments to a compound with one d electron that really has none, as it does the metal SrVO₃, and VO₂, whose ions really pair."], "caution": "Some of these results are doubtful; see the notes after them.", "structure": {"cell": {"a": 6.358, "b": 8.758, "c": 13.158, "alpha": 91.15, "beta": 104.77, "gamma": 108.6}, "sites": [["V", "2i", 0.0627, 0.3788, 0.3085], ["V", "2i", 0.3439, 0.0053, 0.1979], ["H", "2i", 0.0192, 0.1374, 0.6257], ["H", "2i", 0.0234, 0.7383, 0.102], ["H", "2i", 0.1187, 0.8809, 0.5506], ["H", "2i", 0.178, 0.489, 0.539], ["H", "2i", 0.1355, -0.024, 0.9586], ["H", "2i", 0.2399, 0.2786, 0.0572], ["H", "2i", 0.1876, 0.6764, 0.2635], ["H", "2i", 0.2547, 0.4395, 1.0046], ["H", "2i", 0.2873, 0.8587, 0.4885], ["H", "2i", 0.2932, 0.3629, 0.5146], ["H", "2i", 0.2623, 0.7205, 0.1029], ["H", "2i", 0.2507, 0.6598, 0.9377], ["H", "2i", 0.3259, 0.6818, 0.3847], ["H", "2i", 0.3164, 0.3589, 0.7543], ["H", "2i", 0.3938, 0.0646, -0.0071], ["H", "2i", 0.3485, 0.1094, 0.5048], ["H", "2i", 0.4393, 0.2528, 0.4393], ["H", "2i", 0.4947, 0.6653, 0.0123], ["P", "2i", 0.1311, 1.0007, 0.7558], ["P", "2i", 0.4499, 0.6166, 0.7328], ["O", "2i", -0.0211, 0.3649, 0.1821], ["O", "2i", 0.0347, 0.8568, 0.6696], ["O", "2i", 0.0228, 0.0127, 0.1697], ["O", "2i", 0.1426, 0.157, 0.6952], ["O", "2i", 0.1712, 0.91, 0.4873], ["O", "2i", 0.1787, 0.4131, 0.4834], ["O", "2i", 0.2242, 0.322, 0.9891], ["O", "2i", 0.1805, 0.6262, 0.3295], ["O", "2i", 0.2201, 0.6087, 0.6559], ["O", "2i", 0.1836, 0.7611, 0.1493], ["O", "2i", 0.2706, -0.0003, 0.0203], ["O", "2i", 0.374, 0.0275, 0.8244], ["O", "2i", 0.331, 0.6438, 0.0087], ["O", "2i", 0.3865, 0.3802, 0.335], ["O", "2i", 0.4014, 0.0031, 0.3227], ["O", "2i", 0.4164, 0.4631, 0.7958], ["O", "2i", 0.4582, 0.2207, 0.5111], ["O", "2i", 0.4548, 0.2413, 0.181]], "relaxed_in": "r²SCAN+U+rVV10 (U = 1 eV on V)", "starting_structure": "a measured one from the Crystallography Open Database"}, "values": {"sites": {"V1": {"Vzz_1e21_V_per_m2": 3.13, "asymmetry": 0.26, "Vzz_axis": "towards a neighbouring O", "isotope": "51V", "quadrupole_coupling_size_MHz": 3.94, "highest_NQR_line_MHz": 0.839}, "V2": {"Vzz_1e21_V_per_m2": 3.19, "asymmetry": 0.46, "Vzz_axis": "towards a neighbouring O", "isotope": "51V", "quadrupole_coupling_size_MHz": 4.01, "highest_NQR_line_MHz": 0.84}, "H1": {"Vzz_1e21_V_per_m2": 2.41, "asymmetry": 0.12, "isotope": "2H", "quadrupole_coupling_size_MHz": 0.167, "highest_NQR_line_MHz": 0.13}, "H2": {"Vzz_1e21_V_per_m2": 2.59, "asymmetry": 0.09, "isotope": "2H", "quadrupole_coupling_size_MHz": 0.179, "highest_NQR_line_MHz": 0.139}, "H3": {"Vzz_1e21_V_per_m2": 3.33, "asymmetry": 0.11, "isotope": "2H", "quadrupole_coupling_size_MHz": 0.23, "highest_NQR_line_MHz": 0.179}, "H4": {"Vzz_1e21_V_per_m2": 3.37, "asymmetry": 0.16, "isotope": "2H", "quadrupole_coupling_size_MHz": 0.233, "highest_NQR_line_MHz": 0.184}, "H5": {"Vzz_1e21_V_per_m2": 3.38, "asymmetry": 0.15, "isotope": "2H", "quadrupole_coupling_size_MHz": 0.234, "highest_NQR_line_MHz": 0.184}, "H6": {"Vzz_1e21_V_per_m2": 3.77, "asymmetry": 0.1, "isotope": "2H", "quadrupole_coupling_size_MHz": 0.26, "highest_NQR_line_MHz": 0.202}, "H7": {"Vzz_1e21_V_per_m2": 3.16, "asymmetry": 0.13, "isotope": "2H", "quadrupole_coupling_size_MHz": 0.218, "highest_NQR_line_MHz": 0.171}, "H8": {"Vzz_1e21_V_per_m2": 3.0, "asymmetry": 0.1, "isotope": "2H", "quadrupole_coupling_size_MHz": 0.207, "highest_NQR_line_MHz": 0.161}, "H9": {"Vzz_1e21_V_per_m2": 3.68, "asymmetry": 0.09, "isotope": "2H", "quadrupole_coupling_size_MHz": 0.254, "highest_NQR_line_MHz": 0.196}, "H10": {"Vzz_1e21_V_per_m2": 3.66, "asymmetry": 0.15, "isotope": "2H", "quadrupole_coupling_size_MHz": 0.253, "highest_NQR_line_MHz": 0.199}, "H11": {"Vzz_1e21_V_per_m2": 2.56, "asymmetry": 0.13, "isotope": "2H", "quadrupole_coupling_size_MHz": 0.177, "highest_NQR_line_MHz": 0.138}, "H12": {"Vzz_1e21_V_per_m2": 3.49, "asymmetry": 0.09, "isotope": "2H", "quadrupole_coupling_size_MHz": 0.241, "highest_NQR_line_MHz": 0.187}, "H13": {"Vzz_1e21_V_per_m2": 3.07, "asymmetry": 0.13, "isotope": "2H", "quadrupole_coupling_size_MHz": 0.212, "highest_NQR_line_MHz": 0.166}, "H14": {"Vzz_1e21_V_per_m2": 3.34, "asymmetry": 0.1, "isotope": "2H", "quadrupole_coupling_size_MHz": 0.231, "highest_NQR_line_MHz": 0.179}, "H15": {"Vzz_1e21_V_per_m2": 4.09, "asymmetry": 0.1, "isotope": "2H", "quadrupole_coupling_size_MHz": 0.283, "highest_NQR_line_MHz": 0.219}, "H16": {"Vzz_1e21_V_per_m2": 3.08, "asymmetry": 0.1, "isotope": "2H", "quadrupole_coupling_size_MHz": 0.213, "highest_NQR_line_MHz": 0.165}, "H17": {"Vzz_1e21_V_per_m2": 3.52, "asymmetry": 0.08, "isotope": "2H", "quadrupole_coupling_size_MHz": 0.243, "highest_NQR_line_MHz": 0.187}, "H18": {"Vzz_1e21_V_per_m2": 3.2, "asymmetry": 0.09, "isotope": "2H", "quadrupole_coupling_size_MHz": 0.221, "highest_NQR_line_MHz": 0.171}, "P1": {"Vzz_1e21_V_per_m2": 2.68, "asymmetry": 0.35}, "P2": {"Vzz_1e21_V_per_m2": 2.51, "asymmetry": 0.17}, "O1": {"Vzz_1e21_V_per_m2": -3.01, "asymmetry": 0.08, "isotope": "17O", "quadrupole_coupling_size_MHz": 1.87, "highest_NQR_line_MHz": 0.559}, "O2": {"Vzz_1e21_V_per_m2": 9.04, "asymmetry": 0.51, "isotope": "17O", "quadrupole_coupling_size_MHz": 5.6, "highest_NQR_line_MHz": 1.6}, "O3": {"Vzz_1e21_V_per_m2": 9.33, "asymmetry": 0.48, "isotope": "17O", "quadrupole_coupling_size_MHz": 5.78, "highest_NQR_line_MHz": 1.66}, "O4": {"Vzz_1e21_V_per_m2": 11.2, "asymmetry": 0.96, "isotope": "17O", "quadrupole_coupling_size_MHz": 6.96, "highest_NQR_line_MHz": 1.85}, "O5": {"Vzz_1e21_V_per_m2": -12.4, "asymmetry": 0.84, "isotope": "17O", "quadrupole_coupling_size_MHz": 7.65, "highest_NQR_line_MHz": 2.08}, "O6": {"Vzz_1e21_V_per_m2": -14.8, "asymmetry": 0.66, "isotope": "17O", "quadrupole_coupling_size_MHz": 9.14, "highest_NQR_line_MHz": 2.56}, "O7": {"Vzz_1e21_V_per_m2": -11.6, "asymmetry": 0.93, "isotope": "17O", "quadrupole_coupling_size_MHz": 7.2, "highest_NQR_line_MHz": 1.93}, "O8": {"Vzz_1e21_V_per_m2": -12.6, "asymmetry": 0.64, "isotope": "17O", "quadrupole_coupling_size_MHz": 7.8, "highest_NQR_line_MHz": 2.19}, "O9": {"Vzz_1e21_V_per_m2": 8.7, "asymmetry": 0.5, "isotope": "17O", "quadrupole_coupling_size_MHz": 5.38, "highest_NQR_line_MHz": 1.55}, "O10": {"Vzz_1e21_V_per_m2": -9.87, "asymmetry": 0.71, "isotope": "17O", "quadrupole_coupling_size_MHz": 6.11, "highest_NQR_line_MHz": 1.7}, "O11": {"Vzz_1e21_V_per_m2": -15.2, "asymmetry": 0.68, "isotope": "17O", "quadrupole_coupling_size_MHz": 9.4, "highest_NQR_line_MHz": 2.62}, "O12": {"Vzz_1e21_V_per_m2": 9.49, "asymmetry": 0.26, "isotope": "17O", "quadrupole_coupling_size_MHz": 5.87, "highest_NQR_line_MHz": 1.74}, "O13": {"Vzz_1e21_V_per_m2": -12.0, "asymmetry": 0.91, "isotope": "17O", "quadrupole_coupling_size_MHz": 7.4, "highest_NQR_line_MHz": 1.99}, "O14": {"Vzz_1e21_V_per_m2": 9.16, "asymmetry": 0.33, "isotope": "17O", "quadrupole_coupling_size_MHz": 5.67, "highest_NQR_line_MHz": 1.67}, "O15": {"Vzz_1e21_V_per_m2": -3.44, "asymmetry": 0.17, "isotope": "17O", "quadrupole_coupling_size_MHz": 2.13, "highest_NQR_line_MHz": 0.635}, "O16": {"Vzz_1e21_V_per_m2": 12.7, "asymmetry": 0.77, "isotope": "17O", "quadrupole_coupling_size_MHz": 7.89, "highest_NQR_line_MHz": 2.17}, "O17": {"Vzz_1e21_V_per_m2": -11.9, "asymmetry": 0.85, "isotope": "17O", "quadrupole_coupling_size_MHz": 7.4, "highest_NQR_line_MHz": 2.0}, "O18": {"Vzz_1e21_V_per_m2": 8.84, "asymmetry": 0.45, "isotope": "17O", "quadrupole_coupling_size_MHz": 5.47, "highest_NQR_line_MHz": 1.58}}}, "ground_state": {"method": "r²SCAN+U+rVV10", "program": "dft", "energy_above_hull_meV_per_atom": 3, "magnetic_order": "ferromagnetic", "kind_of_order_is_decided_in_this_method": false}, "notes_on_the_results": {"notes": ["By Löwdin's projections, V1's d orbitals hold 3.19 electrons, and dxy + dx²−y² − (dxz + dyz)/2 − dz² is +0.33, with z along the axis of Vzz; V2's d orbitals hold 3.21 electrons, and dxy + dx²−y² − (dxz + dyz)/2 − dz² is +0.28, with z along the axis of Vzz. These counts move charge from anions to cations, so they compare only between sites with like neighbours, and to about 0.03 electron. A positive imbalance makes Vzz more positive, but uneven p orbitals, which aren't counted, often outweigh it.", "Where the asymmetry is near 1, Vzz's sign and axis say little.", "The remaining notes are on the crystal's structure and ground state.", "The magnetic order is undecided, since the lowest states are too close to rank with confidence.", "The electrons with a U may settle in several states, and this is the lowest that a search found in this cell."]}, "run_times": {"this_property": ["r²SCAN+U+rVV10 single point with electric field gradients (80 atoms, 72 k-points, spin-polarised): 2.7 min on 16 vCPUs (Intel Xeon).", "r²SCAN+U+rVV10 single point (80 atoms, 72 k-points, spin-polarised): 4.3 min on 16 vCPUs (AMD EPYC).", "Together these used 1.9 vCPU-hours."]}}